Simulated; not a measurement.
{"material": "Al0.75Sc0.25N with La on 4.17% of the cation sites, stress-free", "wanted": "its permittivity, stiffness and piezoelectric constants", "series": ["Wurtzites with 2 La on cation sites, in a cell of 48 formula units, stress-free: the host changes", "Al0.75Sc0.25N with 2 X on cation sites, in a cell of 48 formula units, stress-free: the element X changes", "Al0.75Sc0.25N with n La on cation sites, in a cell of 48 formula units, stress-free: the number n changes"], "method": "Plane-wave PAW DFT in our DFT code, at 0 K, in a neutral periodic cell of 48 formula units, Al34Sc12La2N48, with a smooth cutoff centred at 570 eV (510 in HSE06). Structures were searched with the learned potential PET-MAD, and relaxed on the forces of r²SCAN+rVV10. The cations are in one fixed quasi-random arrangement. The cell's a and c are relaxed, and it keeps its hexagonal shape. Values in r²SCAN, PBEsol, LDA and HSE06 are each relaxed again in that functional, on its own lattice. Gaps are between the last filled and the first empty level on four k-points that include Γ, after a search for lower electronic states. Optical permittivities and Born charges are by perturbation theory, on k-points that our DFT code refines. The ions' harmonic response, the stiffness and the Berry phases are by finite differences on the k-point (¼, ¼, ¼), and in HSE06 on those four points.", "definitions": "Permittivities are relative and at fixed strain, stiffnesses are at fixed field, and piezoelectric constants are the proper ones. All are those of one domain, with no part from moving walls, hopping defects or a change of phase. Axis 3 is c, from a cation to the anion that it bonds along c, and the tensors are averaged about it. d33f = e33/C33 and e31f = e31 − e33·C13/C33 are a clamped film's, kt² = e33²/(e33² + ε₀·ε33·C33), and the sound speed is the longitudinal one at open circuit. The effective polar frequency is that at which one vibration with all the Born charges' strength would give the ions' part of the permittivity. The shifts are means along axis 3, for a field or a strain along it, and linearity is tested only there. Coordinations are Hoppe's effective ones.", "known_errors": ["Mean errors of r²SCAN+rVV10 against measurements at room temperature, with marks that were set beforehand: undoped wurtzites' stiffness, 5% on 15 values (mark 10%); undoped wurtzites' piezoelectric constants, 17% on 6 values (mark 20%); undoped wurtzites' static permittivity, 8% on 5 values (mark 15%); AlScN's stiffness, 5% on 14 values (mark 10%) and 8% on 6 changes with doping (mark 50%); AlScN's piezoelectric constants e, 10% on 11 values (mark 20%) and 22% on 2 changes with doping (mark 50%); AlScN's piezoelectric constants d, 13% on 7 values (mark 30%); d33 in wurtzite alloys other than AlScN, 57% on 4 values (mark 30%), which misses; their gain in d33, 37% on 6 changes with doping (mark 50%); AlN alloys' coupling, 36% on 7 values (mark 30%) and 65% on 2 changes with doping (mark 50%), which misses; AlN alloys' sound speed, 6% on 5 values (mark 7%) and 20% on 3 changes with doping (mark 50%); AlN alloys' static permittivity, 19% on 8 values (mark 20%); wurtzites' optical permittivity, 12% on 11 values (mark 10%) and 37% on 5 changes with doping (mark 50%), which misses.", "For AlN and its alloys alone, the sizes were off by these amounts: static permittivity −35 to +15% (9 values); constants e −13 to +24% (14 values); constants d −22 to +28% (9 values); coupling −4 to +94% (7 values); stiffness −16 to +14% (19 values); optical permittivity −6 to −3% (3 values).", "Most alloys' measured values are films' or resonators', and laboratories differ by up to about half, so that error may not all be the method's. Strained films, GaN's piezoelectric constants and hosts other than AlN, GaN and ZnO weren't checked against measurements.", "Against denser k-meshes, in three alloys, the semilocal permittivities, stiffnesses and e33 moved by 0.2% at most, and the shears' e by under 2%.", "In 8 polar cells VASP, along our DFT code's patterns of shifts, differed on average by 12.6% in the ions' part of ε33, 1.2% in e33 and 0.3% in C33.", "In 12 nitride alloys, the standard deviation between two or three quasi-random arrangements was 0 to 8% in e33, 1 to 12% in d33f and 0 to 5% in ε33."], "phases": {"wurtzite": {"static_permittivity_33": {"r²SCAN+rVV10": 12.96, "r²SCAN": 13.02, "PBEsol": 13.87, "LDA": 13.61, "HSE06": 12.81}, "static_permittivity_11": {"r²SCAN+rVV10": 9.96, "r²SCAN": 9.99, "PBEsol": 10.54, "LDA": 10.36, "HSE06": 9.71}, "optical_permittivity_33": {"r²SCAN+rVV10": 5.19, "r²SCAN": 5.17, "PBEsol": 5.69, "LDA": 5.63, "HSE06": 4.94}, "optical_permittivity_11": {"r²SCAN+rVV10": 5.05, "r²SCAN": 5.02, "PBEsol": 5.5, "LDA": 5.45, "HSE06": 4.8}, "e33_C_per_m2": {"r²SCAN+rVV10": 2.05, "r²SCAN": 1.98, "PBEsol": 2.19, "LDA": 2.3, "HSE06": 2.07}, "e31_C_per_m2": {"r²SCAN+rVV10": -0.68, "r²SCAN": -0.66, "PBEsol": -0.71, "LDA": -0.74, "HSE06": -0.68}, "e15_C_per_m2": {"r²SCAN+rVV10": -0.38, "r²SCAN": -0.36, "PBEsol": -0.38, "LDA": -0.41, "HSE06": -0.36}, "d33_pm_per_V": {"r²SCAN+rVV10": 13.2, "r²SCAN": 12.6, "PBEsol": 16.5, "LDA": 17.0, "HSE06": 13.6}, "d31_pm_per_V": {"r²SCAN+rVV10": -5.2, "r²SCAN": -4.9, "PBEsol": -6.4, "LDA": -6.6, "HSE06": -5.3}, "d15_pm_per_V": {"r²SCAN+rVV10": -4.0, "r²SCAN": -3.8, "PBEsol": -4.4, "LDA": -4.5, "HSE06": -3.7}, "d33f_pm_per_V": {"r²SCAN+rVV10": 8.14, "r²SCAN": 7.84, "PBEsol": 9.63, "LDA": 9.75, "HSE06": 8.33}, "e31f_C_per_m2": {"r²SCAN+rVV10": -1.69, "r²SCAN": -1.61, "PBEsol": -1.89, "LDA": -2.01, "HSE06": -1.71}, "thickness_coupling_kt2_percent": {"r²SCAN+rVV10": 12.7, "r²SCAN": 11.9, "PBEsol": 14.7, "LDA": 15.7, "HSE06": 13.2}, "C33_GPa": {"r²SCAN+rVV10": 252, "r²SCAN": 253, "PBEsol": 228, "LDA": 236, "HSE06": 249}, "C11_GPa": {"r²SCAN+rVV10": 303, "r²SCAN": 302, "PBEsol": 285, "LDA": 298, "HSE06": 305}, "C12_GPa": {"r²SCAN+rVV10": 143, "r²SCAN": 140, "PBEsol": 140, "LDA": 149, "HSE06": 141}, "C13_GPa": {"r²SCAN+rVV10": 123, "r²SCAN": 121, "PBEsol": 122, "LDA": 130, "HSE06": 124}, "C44_GPa": {"r²SCAN+rVV10": 93, "r²SCAN": 93, "PBEsol": 86, "LDA": 90, "HSE06": 95}, "sound_speed_along_c_km_per_s": {"r²SCAN+rVV10": 8.97, "r²SCAN": 8.96, "PBEsol": 8.62, "LDA": 8.72, "HSE06": 8.94}, "gap_eV": {"r²SCAN+rVV10": 3.37, "r²SCAN": 3.4, "PBEsol": 2.92, "LDA": 2.9, "HSE06": 4.27}, "lattice_constants_A": {"r²SCAN+rVV10": [3.252, 5.063], "r²SCAN": [3.256, 5.075], "PBEsol": [3.257, 5.051], "LDA": [3.233, 5.004], "HSE06": [3.254, 5.058]}, "what_explains_them_in_r²SCAN+rVV10": {"c_over_a": 1.557, "mean_u": 0.3906, "least_and_most_buckling_of_a_column_A": [0.19, 0.68], "volume_per_cation_site_A3": 23.18, "density_g_per_cm3": 3.592, "by_element": {"Al": {"coordination": 4.0, "bond_A": 1.907, "bader_charge_e": 2.49, "born_charge_11_33_e": [2.62, 2.71], "shift_against_N_pm_per_MV_per_cm": 0.27, "shift_against_N_pm_per_percent_of_strain": 0.93}, "Sc": {"coordination": 4.0, "bond_A": 2.085, "bader_charge_e": 1.88, "born_charge_11_33_e": [3.04, 3.28], "shift_against_N_pm_per_MV_per_cm": 0.48, "shift_against_N_pm_per_percent_of_strain": 2.11}, "La": {"coordination": 4.0, "bond_A": 2.317, "bader_charge_e": 1.8, "born_charge_11_33_e": [3.88, 3.91], "shift_against_N_pm_per_MV_per_cm": 0.38, "shift_against_N_pm_per_percent_of_strain": 1.78}, "N": {"coordination": 3.7, "bond_A": 1.939, "bader_charge_e": -2.31, "born_charge_11_33_e": [-2.78, -2.91]}}, "largest_shear_stress_that_the_held_shape_leaves_GPa": 0.6, "effective_polar_frequency_11_33_per_cm": [585, 486], "ions'_part_of_the_permittivity_33": {"linear": 7.77, "between fields of ±1 MV/cm": 7.75}, "with_the_ions_clamped": {"e33_C_per_m2": -0.55, "C33_GPa": 379}, "ions'_part_of_e33_C_per_m2": {"linear": 2.6, "between strains of ±0.5%": 2.6}}}}, "changes": {"from": "AlN with Sc on 25% of the cation sites, stress-free", "the wurtzite phase's static permittivity along c": {"r²SCAN+rVV10": 0.99, "r²SCAN": 1.04, "PBEsol": 1.07, "LDA": 1.03, "HSE06": 0.95, "methods_agree_on_the_sign": "yes"}, "the wurtzite phase's e33, in C/m²": {"r²SCAN+rVV10": -0.2, "r²SCAN": -0.19, "PBEsol": -0.17, "LDA": -0.19, "HSE06": -0.2, "methods_agree_on_the_sign": "yes"}, "the wurtzite phase's d33 with its plane clamped, in pm/V": {"r²SCAN+rVV10": -0.92, "r²SCAN": -0.82, "PBEsol": -0.92, "LDA": -1.09, "HSE06": -0.87, "methods_agree_on_the_sign": "yes"}, "the wurtzite phase's thickness coupling kt², in %": {"r²SCAN+rVV10": -3.4, "r²SCAN": -3.1, "PBEsol": -3.3, "LDA": -3.8, "HSE06": -3.4, "methods_agree_on_the_sign": "yes"}, "the wurtzite phase's C33, in GPa": {"r²SCAN+rVV10": 4, "r²SCAN": 2, "PBEsol": 4, "LDA": 6, "HSE06": 3, "methods_agree_on_the_sign": "yes"}}, "r²SCAN+rVV10_structure_of_the_wurtzite_phase": {"cell_A": [[9.756, 0.0, 0.0], [0.0, 11.265, 0.0], [0.0, 0.0, 10.126]], "fractional_positions": {"Al": "0.9988 0.0046 0.9998; 0.1627 0.2504 0.0013; 0.0030 0.1608 0.2515; 0.1651 0.4035 0.2507; 0.9954 0.9982 0.5000; 0.1537 0.2527 0.5019; 0.9974 0.1570 0.7493; 0.1630 0.4144 0.7550; 0.0015 0.4941 0.0055; 0.1645 0.9266 0.2538; 0.9994 0.4979 0.5116; 0.1607 0.7550 0.5209; 0.9955 0.6672 0.7477; 0.1636 0.9238 0.7483; 0.3335 0.1756 0.2630; 0.5006 0.4117 0.2562; 0.5108 0.2499 0.4995; 0.3327 0.4950 0.0085; 0.5018 0.7498 0.9959; 0.5060 0.9242 0.2566; 0.5089 0.7540 0.5055; 0.5005 0.9151 0.7460; 0.8363 0.2424 0.0123; 0.6651 0.1618 0.2583; 0.6725 0.9966 0.5033; 0.8351 0.2385 0.4955; 0.6742 0.1524 0.7437; 0.6616 0.5056 0.0118; 0.8321 0.7527 0.9901; 0.8307 0.9276 0.2515; 0.6690 0.5056 0.4983; 0.8312 0.7523 0.5152; 0.6669 0.6764 0.7532; 0.8399 0.9164 0.7480", "Sc": "0.1647 0.7557 0.9732; 0.3305 0.0021 0.0080; 0.5058 0.2525 0.0001; 0.3328 0.9972 0.4816; 0.3300 0.1679 0.7337; 0.4984 0.4179 0.7441; 0.3376 0.6758 0.2406; 0.3280 0.4956 0.4852; 0.3391 0.6630 0.7408; 0.6726 0.9944 0.9929; 0.8315 0.4078 0.2383; 0.6637 0.6793 0.2441", "La": "0.0043 0.6771 0.2541; 0.8274 0.4037 0.7537", "N": "0.0004 0.0016 0.1911; 0.1669 0.2425 0.1930; 0.0017 0.1602 0.4383; 0.1459 0.4097 0.4367; 0.0020 0.9975 0.6874; 0.1430 0.2555 0.6899; 0.9978 0.1698 0.9422; 0.1662 0.4145 0.9451; 0.0148 0.4823 0.1870; 0.1873 0.7812 0.1724; 0.9979 0.6669 0.4846; 0.1467 0.9072 0.4401; 0.0196 0.5092 0.6963; 0.1570 0.7592 0.7129; 0.9842 0.6543 0.9437; 0.1562 0.9353 0.9320; 0.3353 0.0099 0.2280; 0.5025 0.2476 0.2086; 0.3309 0.1861 0.4554; 0.5162 0.4117 0.4444; 0.3332 0.9879 0.6897; 0.5213 0.2412 0.6879; 0.3246 0.1755 0.9411; 0.5016 0.4285 0.9509; 0.3310 0.4847 0.2038; 0.4992 0.7728 0.1816; 0.3312 0.6838 0.4602; 0.5184 0.9114 0.4421; 0.3185 0.4869 0.6873; 0.5132 0.7584 0.6908; 0.3457 0.6558 0.9526; 0.4959 0.9070 0.9325; 0.6647 0.0050 0.2002; 0.8330 0.2273 0.1980; 0.6678 0.1599 0.4441; 0.8334 0.4132 0.4633; 0.6688 0.9911 0.6950; 0.8357 0.2118 0.6764; 0.6836 0.1702 0.9313; 0.8278 0.4124 0.9917; 0.6498 0.5017 0.1965; 0.8204 0.7782 0.1727; 0.6723 0.6709 0.4494; 0.8345 0.9147 0.4437; 0.6509 0.5256 0.6821; 0.8321 0.7534 0.7019; 0.6673 0.6676 0.9453; 0.8511 0.9130 0.9330"}}, "run_times": ["one phase's search with PET-MAD, and its r²SCAN+rVV10 relaxations in our DFT code, 2 runs (96 atoms): 146 to 259 s each on 8 vCPUs (AMD EPYC).", "r²SCAN+rVV10 relaxations and responses to fields and strains, for 1 phase, in our DFT code (96 atoms): 830 s on 16 vCPUs (AMD EPYC).", "the phases relaxed again in r²SCAN, in our DFT code, with steps from PET-MAD (96 atoms): 56 s on 8 vCPUs (AMD EPYC).", "r²SCAN relaxations and responses to fields and strains, for 1 phase, in our DFT code (96 atoms): 571 s on 16 vCPUs (AMD EPYC).", "the phases relaxed again in PBEsol, in our DFT code, with steps from PET-MAD (96 atoms): 38 s on 8 vCPUs (AMD EPYC).", "PBEsol relaxations and responses to fields and strains, for 1 phase, in our DFT code (96 atoms): 421 s on 16 vCPUs (AMD EPYC).", "the phases relaxed again in LDA, in our DFT code, with steps from PET-MAD (96 atoms): 39 s on 8 vCPUs (AMD EPYC).", "LDA relaxations and responses to fields and strains, for 1 phase, in our DFT code (96 atoms): 277 s on 16 vCPUs (AMD EPYC).", "HSE06 relaxations and responses to fields and strains, for 1 phase, in our DFT code (96 atoms): 145 s on one H200."]}